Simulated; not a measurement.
{"formula": "Ta2V3Co", "space_group": "R-3m", "property": "orbital make-up of the electronic states", "method": {"name": "r²SCAN, with Löwdin's projections of the states", "program": "our DFT code", "known_error": "In our tests on 61 crystals, our DFT code and VASP agreed within 0.05 eV on a centre and 1 point on a share nine times in ten, but another choice of orbitals often changes a share by 10 to 60% of itself, and typically moves a centre by 0.1 eV, or by 0.3 for an early metal's d and 0.7 for a metal's p."}, "notes": ["Our DFT code projects the states on free atoms' orbitals, made orthogonal by Löwdin's method, and our own script averages over energy, so counts and shares are approximate.", "A shell's centre is the mean energy of the middle 80% of its filled states, over all its element's atoms, and its marks are the means around their 10% and 90% points. Its count includes its share of the bonds, so a formally empty shell has one too.", "Energies are from the Fermi level, and states are counted down to −12 eV, or −17 for Ta 5d and V 3d. A shell may have gaps between its marks, so its centre is a mean and needn't be a level. Weight in a distant band can pull a mark far out, and the centre too.", "Densities of states are of both spins, and are converged to about 5%, except beside narrow peaks and in dips. Those at the Fermi level are averaged over about 0.1 eV, so beside a steep edge they take in its tail.", "The rest of the states lies in shells that aren't named, such as most elements' outer s, or in no orbital, as between the atoms. Most metals' empty p shells aren't projected on, so their neighbours' counts and shares take in part of that weight.", "These states are calculated without spin–orbit coupling, which would split Ta 5d.", "The remaining notes are on the crystal's structure and ground state.", "r²SCAN puts the magnetic metals Cr, Fe and Co too low in energy beside many of their compounds, so one that has been made can seem unstable, most of all where that element is among its competing phases.", "r²SCAN can give a metal moments that are too large, or that the real one lacks, and can choose the wrong order."], "values": {"filled_shells": {"Ta 5d": {"electrons_per_atom": 4.0, "centre_eV": -2.07, "lower_mark_eV": -4.1, "upper_mark_eV": -0.7}, "V 3d": {"electrons_per_atom": 4.0, "centre_eV": -1.77, "lower_mark_eV": -3.8, "upper_mark_eV": -0.5}, "Co 3d": {"electrons_per_atom": 7.8, "centre_eV": -2.58, "lower_mark_eV": -3.9, "upper_mark_eV": -1.2}}, "states_at_the_fermi_level_per_eV_per_atom": 0.77, "mean_states_per_eV_per_atom_in_ranges_from_the_fermi_level": {"−1.5 to 0 eV": 1.15, "−0.3 to 0 eV": 0.78, "0 to 0.3 eV": 0.9, "0 to 1.5 eV": 0.97}, "shares_at_the_fermi_level_percent": {"V 3d": 50, "Ta 5d": 27, "Co 3d": 13, "the rest": 9}, "states_at_the_fermi_level_per_eV_per_atom_of_its_element": {"Ta 5d": 0.62, "V 3d": 0.78, "Co 3d": 0.62}}, "structure": {"cell": {"a": 4.956, "c": 12.165}, "sites": [["Ta", "6c", 0, 0, 0.3728], ["V", "9d", 0.5, 0, 0.5], ["Co", "3a", 0, 0, 0]], "relaxed_in": "r²SCAN", "starting_structure": "a calculated one from the Alexandria database"}, "ground_state": {"method": "r²SCAN", "program": "our DFT code", "energy_above_hull_meV_per_atom": 20, "magnetic_order": "ferromagnetic"}, "notes_on_the_results": {"notes": ["Within 1.5 eV of the Fermi level the density of states, per eV and atom and averaged over about 0.1 eV, is highest (1.88) at the lower end of that range. Within 1.5 eV of the Fermi level it is lowest (0.54) at +1.30 eV.", "The remaining notes are on the crystal's structure and ground state.", "Another structure of this formula, one from our own calculations in space group P6_3/mmc, lies 9 meV per atom below the crystal."]}, "run_times": {"this_property": ["Our DFT code, r²SCAN single point with density of states (6 atoms, 9×9×9 k-mesh, 16×16×16 k-mesh for the density of states, spin-polarised): 28 s on 16 vCPUs (AMD EPYC)."]}}